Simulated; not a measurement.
{"formula": "LiTlY2S4", "space_group": "Cmcm", "property": "spin–orbit splittings at the band edges", "method": {"name": "r²SCAN with spin–orbit coupling", "program": "dft", "known_error": "In our tests on 11 semiconductors with no atom heavier than tellurium, r²SCAN's split-off energies were typically 5% under the measured ones (in Carrier and Wei, arXiv:cond-mat/0403409), while its gaps are usually too narrow, and its spin splittings have had only one test against measurement (Sakano et al., arXiv:1205.3005)."}, "notes": ["The bands, and so the gap, were made self-consistent with spin–orbit coupling, with no atom moved.", "The crystal has an inversion, which with time reversal keeps every level twofold, so no band's spins are split.", "Coordinates of k are in the reciprocal axes of the conventional cell.", "The remaining notes are on the crystal's structure and ground state.", "The gap in r²SCAN is typically 20 to 30% too narrow, by our tests."], "values": {"r²SCAN_gap_without_the_coupling_eV": 1.88, "r²SCAN_gap_with_the_coupling_eV": 1.86, "valence_top_at": "Γ", "conduction_bottom_at": "zone-boundary point k = (0, 1, 0)", "valence_spin_splitting_meV": 0, "valence_spin_splitting_coefficient_α_eV_Å": 0, "conduction_spin_splitting_meV": 0, "conduction_spin_splitting_coefficient_α_eV_Å": 0}, "structure": {"cell": {"a": 4.011, "b": 13.414, "c": 14.012}, "sites": [["Li", "4c", 0, 0.1736, 0.25], ["Tl", "4c", 0, 0.8994, 0.25], ["Y", "8f", 0, 0.3655, 0.5606], ["S", "4a", 0, 0, 0], ["S", "4c", 0, 0.5777, 0.25], ["S", "8f", 0, 0.2624, 0.1061]], "relaxed_in": "r²SCAN", "starting_structure": "a calculated one from the Alexandria database"}, "ground_state": {"method": "r²SCAN", "program": "dft", "energy_above_hull_meV_per_atom": 26, "magnetic_order": "none"}, "notes_on_the_results": {"notes": ["Without the coupling, neither edge is a threefold level that lies clear of the other bands, so no split-off energy is given."]}, "run_times": {"this_property": ["r²SCAN+SOC single point with band energies (16 atoms, 24 k-points, with a search for the band edges over many further k-points): 17 s on 16 vCPUs (Intel Xeon)."]}}